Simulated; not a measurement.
{"formula": "MgNb2Rh3Bi3", "space_group": "Cc", "property": "orbital make-up of the electronic states", "method": {"name": "r²SCAN, with Löwdin's projections of the states", "program": "our DFT code", "known_error": "In our tests on 61 crystals, our DFT code and VASP agreed within 0.05 eV on a centre and 1 point on a share nine times in ten, but another choice of orbitals often changes a share by 10 to 60% of itself, and typically moves a centre by 0.1 eV, or by 0.3 for an early metal's d and 0.7 for a metal's p."}, "notes": ["Our DFT code projects the states on free atoms' orbitals, made orthogonal by Löwdin's method, and our own script averages over energy, so counts and shares are approximate.", "A shell's centre is the mean energy of the middle 80% of its filled states, over all its element's atoms, and its marks are the means around their 10% and 90% points. Its count includes its share of the bonds, so a formally empty shell has one too.", "Energies are from the valence-band top, and states are counted down to −12 eV, or −17 for Nb 4d, Bi 6s and Bi 6p. A shell may have gaps between its marks, so its centre is a mean and needn't be a level. Weight in a distant band can pull a mark far out, and the centre too.", "The shares of the highest filled and the lowest empty state are means over any states that are degenerate with them. Those within 0.3 eV can differ, since a flatter band nearby can outweigh that state.", "The rest of the states lies in shells that aren't named, such as most elements' outer s, or in no orbital, as between the atoms. Most metals' empty p shells aren't projected on, so their neighbours' counts and shares take in part of that weight.", "These states are calculated without spin–orbit coupling, which would split Bi 6p."], "caution": "The crystal's structure or ground state is in some doubt; see the notes after the results.", "structure": {"cell": {"a": 7.728, "b": 13.371, "c": 7.729, "beta": 109.62}, "sites": [["Mg", "4a", 0, 0.0861, 0], ["Nb", "4a", 0.002, 0.2513, 0.5087], ["Nb", "4a", 0.008, 0.4166, 0.0088], ["Rh", "4a", 0.3636, 0.405, 0.1158], ["Rh", "4a", 0.3729, 0.2395, 0.6406], ["Rh", "4a", 0.3988, 0.0838, 0.14], ["Bi", "4a", 0.2437, 0.0766, 0.7598], ["Bi", "4a", 0.2503, 0.2453, 0.2618], ["Bi", "4a", 0.2671, 0.4192, 0.7486]], "relaxed_in": "r²SCAN", "starting_structure": "a calculated one from the Open Quantum Materials Database"}, "values": {"filled_shells": {"Nb 4d": {"electrons_per_atom": 4.1, "centre_eV": -2.16, "lower_mark_eV": -4.9, "upper_mark_eV": -0.4}, "Rh 4d": {"electrons_per_atom": 8.4, "centre_eV": -2.75, "lower_mark_eV": -4.3, "upper_mark_eV": -1.2}, "Bi 6s": {"electrons_per_atom": 1.6, "centre_eV": -11.41, "lower_mark_eV": -11.9, "upper_mark_eV": -7.8}, "Bi 6p": {"electrons_per_atom": 3.6, "centre_eV": -3.23, "lower_mark_eV": -5.1, "upper_mark_eV": -0.7}}, "shares_within_0.3_eV_of_the_valence_band_top_percent": {"Nb 4d": 40, "Rh 4d": 28, "Bi 6p": 24, "Bi 6s": 1, "the rest": 8}, "shares_within_0.3_eV_of_the_conduction_band_bottom_percent": {"Nb 4d": 66, "Rh 4d": 11, "Bi 6s": 8, "Bi 6p": 6, "the rest": 9}, "shares_of_the_highest_filled_state_percent": {"Rh 4d": 35, "Nb 4d": 35, "Bi 6p": 22, "Bi 6s": 1, "the rest": 8}, "shares_of_the_lowest_empty_state_percent": {"Nb 4d": 88, "Bi 6s": 4, "Bi 6p": 2, "Rh 4d": 2, "the rest": 3}}, "ground_state": {"method": "r²SCAN", "program": "our DFT code", "energy_above_hull_meV_per_atom": 0, "magnetic_order": "none"}, "notes_on_the_results": {"notes": ["The remaining notes are on the crystal's structure and ground state.", "The ground state's band edges weren't searched for again with spin–orbit coupling, so its gap with that may be too wide.", "Spin–orbit coupling narrows the gap in r²SCAN little, if at all. In our tests on such compounds of Pb, Bi or Po, that gap was typically 20 to 30% narrower than HSE06's, which may itself be too wide."]}, "run_times": {"this_property": ["Our DFT code, r²SCAN single point with density of states (18 atoms, 100 k-points, 648-point k-mesh for the density of states): 2.5 min on 16 vCPUs (AMD EPYC)."]}}